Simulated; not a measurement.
{"formula": "LaCo6Ge6", "space_group": "P6/mmm", "property": "magnetic moments under pressure", "method": {"name": "r²SCAN, from cells of slightly less and more volume with the shape and atoms relaxed, at 0 K", "program": "dft", "known_error": "In our tests of r²SCAN on three strongly magnetic metals, the net moment's fall with pressure was within 12% of the measured one in two of them, but three times too small in YFe₂, and in 29 crystals whose d ln m/d ln V was 1 or more, another meta-GGA found no magnetic order in half, and typically differed by a factor of two in the rest."}, "notes": ["The remaining notes are on the crystal's structure and ground state.", "r²SCAN puts the magnetic metals Cr, Fe and Co too low in energy beside many of their compounds, so one that has been made can seem unstable, most of all where that element is among its competing phases.", "r²SCAN can give a metal moments that are too large, or that the real one lacks, and can choose the wrong order."], "caution": "Some of these results are doubtful; see the notes after them.", "values": {"log_moment_slope_with_log_volume": 5.13, "hydrostatic_bulk_modulus_GPa": 123}, "structure": {"cell": {"a": 5.153, "c": 7.902}, "sites": [["La", "1a", 0, 0, 0], ["Co", "6i", 0.5, 0, 0.2543], ["Ge", "2c", "1/3", "2/3", 0], ["Ge", "2d", "1/3", "2/3", 0.5], ["Ge", "2e", 0, 0, 0.3498]], "relaxed_in": "r²SCAN", "starting_structure": "a guess, made by putting other elements into another crystal's structure, and relaxing or resizing it with learned potentials"}, "ground_state": {"method": "r²SCAN", "program": "dft", "energy_above_hull_meV_per_atom": 157, "magnetic_order": "antiferromagnetic"}, "notes_on_the_results": {"notes": ["With 2% less and more volume (steps of 0.02 in ln V), and the shape and atoms relaxed, in the same magnetic order, the pressure changes by +2.63 and −2.30 GPa, which is a bulk modulus of 123 GPa. Each 1% of volume changes a by 0.38% and c by 0.24%.", "The integral of the spin density's size, which is 0.49 μB per atom, changes by −10.11% when squeezed and by +10.39% when stretched, so d ln m/d ln V is 5.13.", "Its elastic constants didn't settle whether the structure is mechanically stable, and these results are for it with its symmetry kept."]}, "run_times": {"this_property": ["r²SCAN relaxation in a fixed cell, 8 runs (13 atoms, 480 k-points, spin-polarised): from 47 s (3 steps) to 2.3 min (4 steps) on 16 vCPUs, summing to 11 min."]}}